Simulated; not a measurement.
{"formula": "Pr2AuP2O", "space_group": "C2/m", "property": "electric field gradients and quadrupole couplings", "method": {"name": "r²SCAN", "program": "our DFT code", "known_error": "These runs use's own PAW data, which differ from the ground state's."}, "notes": ["The gradients are for atoms at rest. Vzz is the tensor's principal value of largest size. A coupling is the size of eQVzz/h, for the isotope's tabulated quadrupole moment Q (Stone, IAEA, INDC(NDS)-0833, 2021). A site's number counts its element's sites in the structure's order.", "Spin–orbit coupling is left out, which can move the gradients at and beside Au. In our tests it moved some heavy elements' by next to nothing, and Bi's in Bi₂Se₃ by over half.", "In our tests on five metals of lanthanides with 4f in the core, each relaxed in both codes, our DFT code's and VASP's gradients at atoms other than the lanthanide and Pt differed by up to a quarter, and small ones and their asymmetries by more.", "Any hyperfine field from the 4f moments of Pr is left out.", "The remaining notes are on the crystal's structure and ground state.", "Pr is calculated as trivalent, with its 4f electrons held in the core, so their moment and levels are left out. Its PAW file is pslibrary's, regenerated with an added f projector that was set by agreement with VASP.", "The ground state's values with spin–orbit coupling are our DFT code's without it, plus the changes that VASP finds in r²SCAN, since our DFT code can't add it with our PAW files that hold 4f electrons in the core."], "caution": "Some of these results are doubtful; see the notes after them.", "values": {"sites": {"Pr1": {"Vzz_1e21_V_per_m2": null}, "Pr2": {"Vzz_1e21_V_per_m2": null}, "Au": {"Vzz_1e21_V_per_m2": 55.2, "asymmetry": 0.33, "Vzz_axis": "at 90° to its shortest bond (to P)", "isotope": "197Au", "quadrupole_coupling_size_MHz": 730, "highest_NQR_line_MHz": 372}, "P1": {"Vzz_1e21_V_per_m2": -4.61, "asymmetry": 0.71}, "P2": {"Vzz_1e21_V_per_m2": 8.42, "asymmetry": 0.68}, "O": {"Vzz_1e21_V_per_m2": 0.46, "asymmetry": 0.35, "isotope": "17O", "quadrupole_coupling_size_MHz": 0.283, "highest_NQR_line_MHz": 0.083}}}, "structure": {"cell": {"a": 15.418, "b": 4.249, "c": 10.003, "beta": 130.92}, "sites": [["Pr", "4i", 0.1319, 0, 0.3118], ["Pr", "4i", 0.1743, 0, 0.7326], ["Au", "4i", 0.4128, 0, 0.1257], ["P", "4i", 0.1451, 0, 0.0245], ["P", "4i", 0.452, 0, 0.5473], ["O", "4i", 0.2789, 0, 0.631]], "relaxed_in": "r²SCAN", "starting_structure": "a measured one from the Crystallography Open Database"}, "ground_state": {"method": "r²SCAN", "program": "our DFT code", "energy_above_hull_meV_per_atom": 0, "magnetic_order_without_4f_moments": "none"}, "notes_on_the_results": {"notes": ["In 10²¹ V/m², Vzz comes out as +11.7 (asymmetry 0.57) at Pr1 and −10.6 (asymmetry 0.03) at Pr2. That isn't given as a value, since the 4f electrons are frozen as a round shell, which leaves out their own gradient.", "By Löwdin's projections in our DFT code, Au's d orbitals hold 9.58 electrons, and dxy + dx²−y² − (dxz + dyz)/2 − dz² is −0.08, with z along the axis of Vzz. These counts move charge from anions to cations, so they compare only between sites with like neighbours, and to about 0.03 electron. A positive imbalance makes Vzz more positive, but uneven p orbitals, which aren't counted, often outweigh it.", "The gradient at Au is less sure than the known error says. Those of linear gold(I) were 11 to 38% too small, and those of square-planar gold(III) up to 1.9 mm/s off, most of all where the measured one is near zero.", "At P1, P2 and O, a coarser mesh of k-points may change the gradient by up to a quarter, or by 0.04 × 10²¹ V/m² where it is small.", "The remaining notes are on the crystal's structure and ground state.", "The ground state's bands, in r²SCAN, touch or overlap only slightly, and that functional can close a real gap."]}, "run_times": {"this_property": ["Our DFT code, r²SCAN single point with electric field gradients (12 atoms, 882 k-points): 4.1 min on 4 vCPUs (Intel Xeon).", "Our DFT code, r²SCAN single point with electric field gradients on a coarser k-mesh as a check (12 atoms, 375 k-points): 66 s on 4 vCPUs (Intel Xeon).", "Our DFT code, r²SCAN single point (12 atoms, 375 k-points): 17 s on 16 vCPUs (AMD EPYC).", "Together these used 25 vCPU-minutes."]}}